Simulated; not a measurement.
{"formula": "Ru4Ga3Ge", "space_group": "Pmmm", "property": "plasma frequency and Fermi velocity", "method": {"name": "r²SCAN", "program": "The DFT code and BoltzTraP2 26.3.1", "known_error": "In our tests on 28 metals, its plasma frequencies missed the measured ones by 13% in the median and were mostly too high, most of all in the magnets Fe and FeSn, at 1.7 and 2.6 times the measured."}, "notes": ["BoltzTraP2 interpolated the bands from 15816 irreducible k-points. The sums over the Fermi surface are at 300 K, without spin–orbit coupling. The plasma frequency is Drude's, unscreened. All electrons are taken to have one mean free path λ, which isn't calculated. Correlations that make electrons heavier are left out."], "structure": {"cell": {"a": 3, "b": 4.242, "c": 8.482}, "sites": [["Ru", "1a", 0, 0, 0], ["Ru", "1c", 0, 0, 0.5], ["Ru", "2r", 0, 0.5, 0.258], ["Ga", "1f", 0.5, 0.5, 0], ["Ga", "2s", 0.5, 0, 0.2459], ["Ge", "1h", 0.5, 0.5, 0.5]], "relaxed_in": "r²SCAN", "starting_structure": "a calculated one from the Alexandria database"}, "values": {"plasma_frequency_eV": 6.68, "rms_fermi_velocity_1e5_m_per_s": 5.34, "resistivity_times_mean_free_path_1e-16_ohm_m2": 7.3, "lowest_plasma_frequency_eV": 6.19, "highest_plasma_frequency_eV": 6.95, "resistivity_times_mean_free_path_along_best_axis_1e-16_ohm_m2": 6.71, "resistivity_times_mean_free_path_along_worst_axis_1e-16_ohm_m2": 8.27}, "ground_state": {"method": "r²SCAN", "program": "dft", "energy_above_hull_meV_per_atom": 2, "magnetic_order": "none"}, "notes_on_the_results": {"notes": ["The plasma frequency is 6.95 eV along b, 6.88 along a and 6.19 along c, with a root mean square of 6.68. On their own k-mesh, these sums have 0.81 states per eV and atom at the Fermi level.", "The resistivity times λ is 6.71 × 10⁻¹⁶ Ω m² along a, 7.10 along b and 8.27 along c, with a harmonic mean of 7.30."]}, "run_times": {"this_property": ["r²SCAN single point with band energies (8 atoms, 420 k-points, bands at 130 k-points): 18 s on 4 vCPUs (AMD EPYC).", "r²SCAN single point with band energies, 22 runs (8 atoms, 420 k-points): from 11 s (bands at 322 k-points) to 40 s (bands at 810 k-points) on 16 vCPUs, summing to 7.9 min.", "BoltzTraP2, band interpolation and Boltzmann transport, 4 runs (8 atoms, 8 bands): from 12 s (130 irreducible k-points) to 39 s (2,112 irreducible k-points) on 4 vCPUs (AMD EPYC), summing to 81 s.", "BoltzTraP2, band interpolation and Boltzmann transport, 2 runs (8 atoms, 8 bands): 1.9 min (5,760 irreducible k-points) and 17 min (15,816 irreducible k-points) on 32 vCPUs (Intel Xeon).", "Together these used 12 vCPU-hours."]}}